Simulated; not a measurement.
{"formula": "Ca2FeRh2", "space_group": "Immm", "property": "electric field gradients and quadrupole couplings", "method": {"name": "r²SCAN", "program": "dft", "known_error": "In our tests on 74 crystals, none a known magnet or with a U, 83 quadrupole couplings lay typically 10% from the measured ones, but small ones can be far off, and in four salts with nearly degenerate d orbitals Fe's Mössbauer splittings were mostly 1.6 to 3 times too large."}, "notes": ["The gradients are for atoms at rest. Vzz is the tensor's principal value of largest size. A coupling is the size of eQVzz/h, for the isotope's tabulated quadrupole moment Q (Stone, IAEA, INDC(NDS)-0833, 2021).", "The gradients are those of the magnetic state, whose order, uneven filling of the orbitals or slight distortion can give a site a gradient or an asymmetry that the structure's symmetry forbids. Where it makes a site's atoms differ, the largest is given. An NQR line leaves out the hyperfine field of that order, which would split it.", "The remaining notes are on the crystal's structure and ground state.", "r²SCAN puts the magnetic metals Cr, Fe and Co too low in energy beside many of their compounds, so one that has been made can seem unstable, most of all where that element is among its competing phases.", "A non-collinear magnetic order, of which none was calculated, may be lower.", "r²SCAN can give a metal moments that are too large, or that the real one lacks, and can choose the wrong order."], "caution": "Some of these results are doubtful; see the notes after them.", "structure": {"cell": {"a": 3.983, "b": 5.611, "c": 8.927}, "sites": [["Ca", "4i", 0, 0, 0.2932], ["Fe", "2b", 0, 0.5, 0.5], ["Rh", "4g", 0, 0.2633, 0]], "relaxed_in": "r²SCAN", "starting_structure": "a calculated one from the Alexandria database"}, "values": {"sites": {"Ca": {"Vzz_1e21_V_per_m2": -3.06, "asymmetry": 0.51, "Vzz_axis": "along c", "isotope": "43Ca", "quadrupole_coupling_size_MHz": 3.02, "highest_NQR_line_MHz": 0.629}, "Fe": {"Vzz_1e21_V_per_m2": -3.62, "asymmetry": 0.77}, "Rh": {"Vzz_1e21_V_per_m2": -8.66, "asymmetry": 0.5}}}, "ground_state": {"method": "r²SCAN", "program": "dft", "energy_above_hull_meV_per_atom": 19, "magnetic_order": "antiferromagnetic"}, "notes_on_the_results": {"notes": ["At Fe and Rh, a coarser mesh of k-points may change the gradient by up to a quarter, or by 0.04 × 10²¹ V/m² where it is small."]}, "run_times": {"this_property": ["r²SCAN single point with electric field gradients, 2 runs (10 atoms, spin-polarised): 91 s (1,024 k-points) and 3.2 min (2,160 k-points) on 16 vCPUs (AMD EPYC)."]}}